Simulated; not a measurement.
{"formula": "Ni8Au", "space_group": "I4/mmm", "property": "relaxed structure and formation energy", "method": {"name": "r²SCAN", "program": "dft", "known_error": "On magnetic metals in our tests, it missed measured formation enthalpies by 0.08 eV per atom and volumes by 2% on average. Its competing phases and elements may have used any of our builds. Put on one zero, their energies agreed within 0.13 meV per atom in nine of ten, but about one magnetic run in fifty ended in another state."}, "notes": ["A learned potential took the relaxation's first steps, and DFT finished it. No distortion of lower symmetry was looked for, except any that an order of spins or orbitals brings, so the crystal may be unstable against one.", "The values with spin–orbit coupling rest on a further run, with no atom moved and the spins started along c. All the others leave it out.", "The hull is built from a list of measured and predicted phases of these elements, in the same method. Most of those were relaxed by a learned potential and then loosely by DFT, which in a few left the potential's cell as it was.", "In our tests the cohesive energies of 22 transition metals missed by 0.4 eV per atom on average, and a compound carries its elements' errors in proportion.", "The states at the Fermi level are averaged over about 0.1 eV.", "A label such as Ni1 counts that element's sites, in the structure's order.", "The formation energy is relative to ferromagnetic fcc Ni and fcc Au.", "Our list of phases has no other structure of this formula, so none was compared.", "r²SCAN can give a metal moments that are too large, or that the real one lacks, and can choose the wrong order."], "structure": {"cell": {"a": 7.58, "c": 3.547}, "sites": [["Ni", "8h", 0.325, 0.325, 0], ["Ni", "8i", 0.3408, 0, 0], ["Au", "2a", 0, 0, 0]], "relaxed_in": "r²SCAN", "before_relaxation": {"source": "a guess, made by putting other elements into a known structure and scaling its cell", "space_group": "I4/mmm", "cell": {"a": 7.596, "c": 3.573}, "sites": [["Ni", "8h", 0.3366, 0.3366, 0], ["Ni", "8i", 0.33, 0, 0], ["Au", "2a", 0, 0, 0]]}}, "values": {"formation_energy_eV_per_atom": 0.059, "energy_above_hull_meV_per_atom": 59, "cohesive_energy_eV_per_atom": 4.46, "band_gap_eV": 0.0, "states_at_fermi_level_per_eV_per_atom": 1.28, "unenhanced_sommerfeld_coefficient_mJ_per_K2_per_mol_of_atoms": 3.01, "density_g_per_cm3": 10.86, "volume_Å3_per_atom": 11.32, "magnetic_order": "ferromagnetic", "kind_of_order_is_decided_in_this_method": true, "net_moment_μB_per_formula_unit": 5.81, "formation_energy_with_spin_orbit_eV_per_atom": 0.05, "band_gap_with_spin_orbit_eV": 0.0, "states_at_fermi_level_with_spin_orbit_per_eV_per_atom": 1.28, "dimensions_of_bonding": 3, "is_polar": false, "nearest_neighbours_Å": {"Ni–Ni": 2.39, "Ni–Au": 2.58}, "neighbours": {"Ni1": "10 Ni at 2.39 to 2.65 Å and 2 Au at 2.58 Å [cuboctahedron]", "Ni2": "11 Ni at 2.41 to 2.55 Å and 1 Au at 2.58 Å [cuboctahedron]", "Au": "12 Ni at 2.58 Å [cuboctahedron]"}, "shortest_distances_of_other_pairs_Å": {"Au–Au": 3.55}, "lowest_mixture_of_other_formulas": [{"formula": "Ni", "share_of_atoms": 0.889}, {"formula": "Au", "share_of_atoms": 0.111}], "energy_above_that_mixture_meV_per_atom": 59}, "run_times": {"relaxation_and_ground_state": ["The learned potential PET-OMat, first guess at the structure, which DFT may not use (9 atoms): 15 s on 4 vCPUs (AMD EPYC).", "r²SCAN single point, 9 runs: from 9 s (9 atoms, 320 k-points, light settings) to 74 s (9 atoms, 320 k-points, spin-polarised, light settings) on 4 vCPUs (AMD EPYC), summing to 4.8 min.", "r²SCAN single point, 3 runs (spin-polarised): from 20 s (18 atoms, 160 k-points, light settings) to 50 s (18 atoms, 440 k-points) on 16 vCPUs (AMD EPYC), summing to 1.8 min.", "r²SCAN relaxation, 2 runs (spin-polarised, 5 steps): 12 s (9 atoms, 375 k-points) and 68 s (18 atoms, 192 k-points) on 16 vCPUs (AMD EPYC).", "r²SCAN single point, 3 runs (18 atoms, 160 k-points, spin-polarised, light settings): 17 s to 2.7 min each on 16 vCPUs (AMD EPYC), summing to 4.6 min.", "r²SCAN single point with band energies (9 atoms, 1,029 k-points, bands at 229 k-points, spin-polarised): 27 s on 16 vCPUs (AMD EPYC).", "r²SCAN single point with density of states (9 atoms, 192 k-points, 1,536-point k-mesh for the density of states, spin-polarised): 14 s on 16 vCPUs (AMD EPYC).", "r²SCAN+SOC single point with density of states (9 atoms, 192 k-points, 1,536-point k-mesh for the density of states): 34 s on 16 vCPUs (AMD EPYC).", "Together these used 2.7 vCPU-hours."]}}